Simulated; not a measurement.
{"formula": "LiVMoF6", "space_group": "P-31c", "property": "refractive index and optical absorption", "method": {"name": "r²SCAN+U by independent particles, moved to HSE06's gap, without excitons, local fields, phonons or spin–orbit coupling", "program": "dft", "known_error": "We have no test on magnets, and in our tests on 54 other crystals with direct gaps over 1.2 eV, it missed the refractive index measured below the gap by 3% on average."}, "notes": ["In a magnet one shift for all transitions is crude, and those within an ion's own shell, which colour many such crystals, are missing.", "The onsets share the error of HSE06's gap. In our tests on 44 magnetic insulators of 3d metals, HSE06 missed the measured gap, mostly an edge of absorption, by 0.7 eV on average, and was usually too wide.", "Coordinates of k are in the reciprocal axes of the conventional cell.", "The remaining notes are on the crystal's structure and ground state.", "The gap in r²SCAN+U may be too narrow, but a U on Mo or W can also open a gap in a crystal that is really a metal.", "r²SCAN+U can choose the wrong magnetic order, or give one to a crystal that really has none."], "caution": "The crystal's structure or ground state is in some doubt; see the notes after the results.", "values": {"refractive_index_at_long_wavelengths": 1.59, "electronic_permittivity": 2.53, "refractive_index_at_589_nm": 1.61, "birefringence_at_long_wavelengths": 0.001, "birefringence_at_589_nm": 0.001, "abbe_number": 31, "onset_of_direct_absorption_at_1_per_μm_eV": 3.74, "onset_above_band_gap_eV": 0.58, "onset_of_direct_absorption_at_10_per_μm_eV": 3.83, "direct_absorption_at_589_nm_per_μm": 0, "efficiency_of_an_ideal_solar_cell_0.5_μm_thick_by_direct_absorption_percent": 0.4}, "structure": {"cell": {"a": 5.13, "c": 9.206}, "sites": [["Li", "2c", "1/3", "2/3", 0.25], ["V", "2d", "2/3", "1/3", 0.25], ["Mo", "2b", 0, 0, 0], ["F", "12i", 0.0101, 0.3375, 0.1292]], "relaxed_in": "r²SCAN+U (U = 1 eV on V and 2.7 eV on Mo)", "starting_structure": "a calculated one from the Alexandria database"}, "ground_state": {"method": "r²SCAN+U", "program": "dft", "energy_above_hull_meV_per_atom": 3, "magnetic_order": "ferromagnetic"}, "notes_on_the_results": {"notes": ["Every transition is moved up by 0.94 eV, which makes the least direct gap 3.73 eV, as in HSE06. The band gap in HSE06 is 3.16 eV, and without a phonon or the flip of a spin nothing is absorbed between the two.", "The transition across r²SCAN+U's least direct gap, at a point near k = (0.17, 0, 0), is forbidden or nearly so: its Kane energy 2|p|²/m is under 0.01 eV. No transition at that point up to 3.0 eV higher has a mean Kane energy of 1 eV.", "The polarisations' onsets lie close together: their spread, from where one reaches 1 per μm to where all do, is 0.04 eV.", "Up to 11 eV, the mean ε₂, smoothed by 0.1 eV, has peaks of 1.5 at 4.0 eV, 0.13 at 5.5 eV and 0.39 at 7.6 eV.", "Sunlight (AM1.5G) offers 1.2 mA/cm² above the band gap of 3.16 eV, of which a film 500 nm thick on a mirror, with no reflection at its front, absorbs 0.1 by direct transitions. With only the radiative loss of a perfect absorber with that gap, a film's efficiency would be 0.4%.", "The remaining notes are on the crystal's structure and ground state.", "The lowest calculated mixture of competing phases rests on the fitted energy of Mo, with which that metal's compounds are usually off by 0.1 eV for each of its atoms, and seldom by over 0.3. Alloys and other metal-rich compounds of Mo are left out in r²SCAN+U, and one of them might lower the mixture."]}, "run_times": {"this_property": ["HSE06 single point with band energies (18 atoms, 48 k-points, bands at 4 k-points, spin-polarised): 49 s on 16 vCPUs (Intel Xeon).", "PBEsol+U single point (18 atoms, 18 k-points, spin-polarised): 6 s on 4 vCPUs (AMD EPYC).", "HSE06 single point (18 atoms, 48 k-points, spin-polarised): 44 s on 16 vCPUs (Intel Xeon).", "r²SCAN+U single point with independent-particle optics (18 atoms, 256 k-points, 147 bands, k·p interpolation between the k-points, spin-polarised): 49 s on 16 vCPUs (Intel Xeon).", "r²SCAN+U single point with independent-particle optics (18 atoms, 256 k-points, 1 k-point for the optics, 47 empty bands, spin-polarised): 34 s on 16 vCPUs (Intel Xeon).", "Together these used 47 vCPU-minutes."]}}